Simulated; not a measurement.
{"formula": "TaCoRuRh", "space_group": "Pmmm", "property": "relaxed structure and formation energy", "method": {"name": "r²SCAN", "program": "dft", "known_error": "On magnetic metals in our tests, it missed measured formation enthalpies by 0.08 eV per atom and volumes by 2% on average. Its competing phases and elements may have used any of our builds. Put on one zero, their energies agreed within 0.13 meV per atom in nine of ten, but about one magnetic run in fifty ended in another state."}, "notes": ["A learned potential took the relaxation's first steps, and DFT finished it. No distortion of lower symmetry was looked for, except any that an order of spins or orbitals brings, so the crystal may be unstable against one.", "The values with spin–orbit coupling rest on a further run, with no atom moved and the spins started along c. All the others leave it out.", "The hull is built from a list of measured and predicted phases of these elements, in the same method. Most of those were relaxed by a learned potential and then loosely by DFT, which in a few left the potential's cell as it was.", "In our tests the cohesive energies of 22 transition metals missed by 0.4 eV per atom on average, and a compound carries its elements' errors in proportion.", "The states at the Fermi level are averaged over about 0.1 eV.", "Our list of phases has no other structure of this formula, so none was compared.", "r²SCAN puts the magnetic metals Cr, Fe and Co too low in energy beside many of their compounds, so one that has been made can seem unstable, most of all where that element is among its competing phases. In our tests, the formation energies of CoSb, Co₂P, Zr₂Co, HfCo₂, FeGe, FeSi and Cr₃Si lay about 0.1 to 0.2 eV per atom above measured ones, but those of Pt's alloys with Cr or Fe (CrPt₃, FePt, FePt₃ and Fe₃Pt) lay about as far below.", "r²SCAN can give a metal moments that are too large, or that the real one lacks, and can choose the wrong order."], "structure": {"cell": {"a": 3.662, "b": 3.912, "c": 3.867}, "sites": [["Ta", "1a", 0, 0, 0], ["Co", "1g", 0, 0.5, 0.5], ["Ru", "1f", 0.5, 0.5, 0], ["Rh", "1d", 0.5, 0, 0.5]], "relaxed_in": "r²SCAN", "before_relaxation": {"source": "a calculated one from the Alexandria database", "space_group": "Pmmm", "cell": {"a": 3.776, "b": 3.83, "c": 3.865}, "sites": [["Ta", "1a", 0, 0, 0], ["Co", "1g", 0, 0.5, 0.5], ["Ru", "1f", 0.5, 0.5, 0], ["Rh", "1d", 0.5, 0, 0.5]]}}, "values": {"formation_energy_eV_per_atom": -0.325, "energy_above_hull_meV_per_atom": 61, "cohesive_energy_eV_per_atom": 6.43, "band_gap_eV": 0.0, "states_at_fermi_level_per_eV_per_atom": 0.71, "unenhanced_sommerfeld_coefficient_mJ_per_K2_per_mol_of_atoms": 1.66, "density_g_per_cm3": 13.31, "volume_Å3_per_atom": 13.85, "magnetic_order": "antiferromagnetic", "kind_of_order_is_decided_in_this_method": true, "net_moment_μB_per_formula_unit": 0.0, "formation_energy_with_spin_orbit_eV_per_atom": -0.328, "band_gap_with_spin_orbit_eV": 0.0, "states_at_fermi_level_with_spin_orbit_per_eV_per_atom": 0.71, "dimensions_of_bonding": 3, "is_polar": false, "nearest_neighbours_Å": {"Co–Ru": 2.66, "Ta–Rh": 2.66}, "neighbours": {"Ta": "4 Rh at 2.66 Å, 4 Ru at 2.68 Å and 4 Co at 2.75 Å [cuboctahedron]", "Co": "4 Ru at 2.66 Å, 4 Rh at 2.68 Å and 4 Ta at 2.75 Å [cuboctahedron]", "Ru": "4 Co at 2.66 Å, 4 Ta at 2.68 Å and 4 Rh at 2.75 Å [cuboctahedron]", "Rh": "4 Ta at 2.66 Å, 4 Co at 2.68 Å and 4 Ru at 2.75 Å [cuboctahedron]"}, "shortest_distances_of_other_pairs_Å": {"Ta–Ta": 3.66, "Co–Co": 3.66, "Ru–Ru": 3.66, "Rh–Rh": 3.66}, "lowest_mixture_of_other_formulas": [{"formula": "TaRh3", "space_group": "Pm-3m", "share_of_atoms": 0.333, "formation_energy_eV_per_atom": -0.649, "structure_is_from": "the Materials Project"}, {"formula": "Ta3Ru5", "space_group": "Pbam", "share_of_atoms": 0.333, "formation_energy_eV_per_atom": -0.401, "structure_is_by_analogy": true}, {"formula": "Co", "share_of_atoms": 0.25}, {"formula": "TaRu", "space_group": "P2/m", "share_of_atoms": 0.083, "formation_energy_eV_per_atom": -0.429, "structure_is_from": "our own calculations"}], "energy_above_that_mixture_meV_per_atom": 61}, "notes_on_the_results": {"notes": ["The formation energy is relative to bcc Ta, ferromagnetic fcc Co (lower in r²SCAN than its usual form), hcp Ru and fcc Rh."]}, "run_times": {"relaxation_and_ground_state": ["The learned potential PET-OMat, first guess at the structure, which DFT may not use (4 atoms): 12 s on 4 vCPUs (AMD EPYC).", "r²SCAN single point, 17 runs: from 8 s (4 atoms, 588 k-points, light settings) to 29 s (8 atoms, 294 k-points, spin-polarised, light settings) on 4 vCPUs (Intel Xeon), summing to 5.1 min.", "r²SCAN single point (8 atoms, 800 k-points, spin-polarised): 13 s on 16 vCPUs (AMD EPYC).", "r²SCAN relaxation, 3 runs (spin-polarised, 5 steps): from 5 s (4 atoms, 686 k-points) to 27 s (8 atoms, 360 k-points) on 16 vCPUs, summing to 52 s.", "r²SCAN single point with band energies (8 atoms, 800 k-points, bands at 350 k-points, spin-polarised): 16 s on 16 vCPUs (AMD EPYC).", "r²SCAN single point with density of states (8 atoms, 160 k-points, 1,280-point k-mesh for the density of states, spin-polarised): 14 s on 16 vCPUs (AMD EPYC).", "r²SCAN+SOC single point with density of states (8 atoms, 160 k-points, 1,280-point k-mesh for the density of states): 51 s on 16 vCPUs (Intel Xeon).", "Together these used 60 vCPU-minutes."]}}